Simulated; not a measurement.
{"formula": "BaDy2S4", "space_group": "Pnma", "property": "surface energy and band edges", "of": {"face": "(1 0 0)", "termination": "Ba, with S at 0.42 Å beneath it as cut"}, "method": {"name": "r²SCAN+rVV10 on a slab, with HSE06 for the band edges that are marked so", "program": "our DFT code", "known_error": "In our tests on ten faces, ionisation energies were on average 0.4 eV off in HSE06 and 0.8 in r²SCAN, and up to 1.1 and 1.7 too low (MgO), and seven faces' affinities 0.3 and 0.4 eV off on average, and up to 0.9 and 1.2; the surface energy is untested."}, "notes": ["The cut parts a slightly buckled plane of atoms, and a face that ends in the whole plane can have very different values.", "The cut breaks 10.3 Ba–S (3.19 to 3.37 Å) and 3.4 Dy–S (2.76 Å) bonds per nm², for the two new faces together.", "The band edges leave out the 4f levels of Dy, which may really lie in the gap and set the ionisation energy or the affinity.", "The slab is bare and stoichiometric. A learned potential (PET-OMat) chose its cut and starting positions, from which r²SCAN+rVV10 relaxed it, with its middle held. A reconstruction may have been missed.", "The remaining notes are on the crystal's structure and ground state.", "Dy is calculated as trivalent, with its 4f electrons held in the core, so their moment and levels are left out. Its PAW file is pslibrary's, regenerated with an added f projector that was set by agreement with VASP.", "The gap in r²SCAN+rVV10 is usually too narrow, but the 4f levels that are left out, above all Pr's and Tb's, can really lie inside a wide gap, and make the real one narrower still."], "structure": {"cell": {"a": 12.199, "b": 4.023, "c": 14.468}, "sites": [["Ba", "4c", 0.2427, 0.25, 0.1618], ["Dy", "4c", 0.0683, 0.25, 0.3919], ["Dy", "4c", 0.0784, 0.25, 0.8983], ["S", "4c", 0.0813, 0.25, 0.5776], ["S", "4c", 0.2922, 0.25, 0.8362], ["S", "4c", 0.3748, 0.25, 0.5231], ["S", "4c", 0.4783, 0.25, 0.2828]], "relaxed_in": "r²SCAN+rVV10", "starting_structure": "a calculated one from the Materials Project", "slab": {"atoms": 56, "thickness_A": 24.4, "surface_cell": {"a": 4.02, "b": 14.47, "gamma": 90.0}}}, "values": {"surface_energy_J_per_m2": 0.83, "ionisation_energy_eV": 4.53, "electron_affinity_eV": 2.5, "ionisation_energy_hse06_eV": 4.83, "electron_affinity_hse06_eV": 2.25, "gap_at_face_eV": 2.03, "tensile_surface_stress_averaged_over_directions_N_per_m": -0.1, "outer_atoms_move_out_from_slab_middle_A": {"Ba": -0.3}}, "ground_state": {"method": "r²SCAN+rVV10", "program": "our DFT code", "energy_above_hull_meV_per_atom": 0, "magnetic_order_without_4f_moments": "none"}, "run_times": {"this_property": ["The learned potential PET-OMat, first guess at the structure, which DFT may not use (28 atoms): 11 s on 4 vCPUs (AMD EPYC).", "The learned potential PET-OMat, screening and relaxations of candidate slabs, 4 runs: from 40 s (at most 128 atoms, 1 face) to 6.8 min (at most 128 atoms, 13 faces) on 16 vCPUs, summing to 14 min.", "Our DFT code, r²SCAN+rVV10 relaxation in a fixed cell, 6 runs (cell with vacuum): from 14 s to 60 s (both of those: 28 atoms, 8 k-points, 5 steps) on 16 vCPUs, summing to 4.0 min.", "Our DFT code, r²SCAN+rVV10 single point, 7 runs: from 21 s (56 atoms, 10 k-points, cell with vacuum) to 2.9 min (84 atoms, 10 k-points, cell with vacuum) on 16 vCPUs, summing to 6.6 min.", "Our DFT code, r²SCAN+rVV10 single point, 5 runs (28 atoms): from 33 s (3 k-points, cell with vacuum) to 78 s (10 k-points, cell with vacuum) on 4 vCPUs (Intel Xeon), summing to 4.1 min.", "Our DFT code, r²SCAN+rVV10 single point with band energies, 3 runs (10 k-points, cell with vacuum): from 64 s (56 atoms, bands at 21 k-points) to 3.6 min (84 atoms, bands at 15 k-points) on 16 vCPUs, summing to 7.6 min.", "Our DFT code, r²SCAN+rVV10 single point with band energies (28 atoms, 12 k-points, bands at 1 k-point): 41 s on 4 vCPUs (Intel Xeon).", "Our DFT code, HSE06 single point (28 atoms, 12 k-points): 2.4 min on 32 vCPUs (Intel Xeon).", "Our DFT code, HSE06 single point, 2 runs (28 atoms, 3 k-points, cell with vacuum): 4.0 to 4.2 min each on 16 vCPUs (Intel Xeon).", "Together these used 12 vCPU-hours.", "These runs were for 3 cuts of its faces together."]}}